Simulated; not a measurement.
{"formula": "Zr2Mn3Ru", "space_group": "Cmcm", "property": "relaxed structure and formation energy", "method": {"name": "r²SCAN", "program": "dft", "known_error": "On magnetic metals in our tests, it missed measured formation enthalpies by 0.08 eV per atom and volumes by 2% on average. Its competing phases and elements may have used any of our builds. Put on one zero, their energies agreed within 0.13 meV per atom in nine of ten, but about one magnetic run in fifty ended in another state."}, "notes": ["A learned potential took the relaxation's first steps, and DFT finished it. No distortion of lower symmetry was looked for, except any that an order of spins or orbitals brings, so the crystal may be unstable against one.", "The hull is built from a list of measured and predicted phases of these elements, in the same method. Most of those were relaxed by a learned potential and then loosely by DFT, which in a few left the potential's cell as it was.", "In our tests the cohesive energies of 22 transition metals missed by 0.4 eV per atom on average, and a compound carries its elements' errors in proportion.", "The states at the Fermi level are averaged over about 0.1 eV.", "A label such as Mn1 counts that element's sites, in the structure's order.", "The formation energy is relative to ω-Zr (lower in r²SCAN than its usual form), antiferromagnetic δ-Mn (lower in r²SCAN than its usual form) and hcp Ru.", "A non-collinear magnetic order, of which none was calculated, may be lower.", "r²SCAN can give a metal moments that are too large, or that the real one lacks, and can choose the wrong order.", "r²SCAN's large moments on Mn made several metals' volumes over 5% too large in our tests."], "caution": "Some of these results are doubtful; see the notes after them.", "structure": {"cell": {"a": 5.089, "b": 8.96, "c": 8.559}, "sites": [["Zr", "8f", 0, 0.3355, 0.0617], ["Mn", "4c", 0, 0.8347, 0.25], ["Mn", "8g", 0.2473, 0.5872, 0.25], ["Ru", "4a", 0, 0, 0]], "relaxed_in": "r²SCAN", "before_relaxation": {"source": "a calculated one from the Alexandria database", "space_group": "Cmcm", "cell": {"a": 5.042, "b": 8.535, "c": 8.522}, "sites": [["Zr", "8f", 0, 0.334, 0.0654], ["Mn", "4c", 0, 0.8237, 0.25], ["Mn", "8g", 0.2465, 0.5859, 0.25], ["Ru", "4a", 0, 0, 0]]}}, "values": {"formation_energy_eV_per_atom": -0.283, "energy_above_hull_meV_per_atom": 43, "cohesive_energy_eV_per_atom": 4.84, "band_gap_eV": 0.0, "states_at_fermi_level_per_eV_per_atom": 0.92, "unenhanced_sommerfeld_coefficient_mJ_per_K2_per_mol_of_atoms": 2.17, "density_g_per_cm3": 7.63, "volume_Å3_per_atom": 16.26, "magnetic_order": "antiferromagnetic", "kind_of_order_is_decided_in_this_method": true, "net_moment_μB_per_formula_unit": 0.0, "dimensions_of_bonding": 3, "is_polar": false, "nearest_neighbours_Å": {"Mn–Mn": 2.52, "Mn–Ru": 2.6, "Zr–Ru": 2.99}, "neighbours": {"Zr": "3 Ru (2 at 2.99 and 1 at 3.05 Å), 9 Mn at 3.01 to 3.07 Å and 4 Zr (1 at 3.13, 2 at 3.15 and 1 at 3.22 Å)", "Mn1": "4 Mn (2 at 2.55 and 2 at 2.60 Å), 2 Ru at 2.60 Å and 6 Zr (4 at 3.01 and 2 at 3.07 Å) [icosahedron]", "Mn2": "4 Mn at 2.52 to 2.60 Å, 2 Ru at 2.62 Å and 6 Zr (4 at 3.03 and 2 at 3.04 Å) [icosahedron]", "Ru": "6 Mn (2 at 2.60 and 4 at 2.62 Å) and 6 Zr (4 at 2.99 and 2 at 3.05 Å) [icosahedron]"}, "lowest_mixture_of_other_formulas": [{"formula": "ZrMn2", "space_group": "P6_3/mmc", "share_of_atoms": 0.5, "formation_energy_eV_per_atom": -0.171, "structure_is_from": "the Materials Project"}, {"formula": "ZrRu", "space_group": "Pm-3m", "share_of_atoms": 0.333, "formation_energy_eV_per_atom": -0.72, "structure_is_from": "the Materials Project"}, {"formula": "Mn", "share_of_atoms": 0.167}], "energy_above_that_mixture_meV_per_atom": 43}, "notes_on_the_results": {"notes": ["Another structure of this formula, one built by analogy with a form of Zr₂V₃Ru, in space group P6_3/mmc, is level with the crystal, and has nearly the same volume.", "In its magnetic order, a distortion strains the crystal by up to 0.2% and shifts atoms by up to 0.07 Å, which is averaged out in the structure that is given."]}, "run_times": {"relaxation_and_ground_state": ["The learned potential PET-OMat, first guess at the structure, which DFT may not use (12 atoms): 9 s on 4 vCPUs (Intel Xeon).", "r²SCAN single point (12 atoms, 48 k-points, spin-polarised): 73 s on 4 vCPUs (Intel Xeon).", "r²SCAN single point (12 atoms, 256 k-points, spin-polarised, light settings): 28 s on 16 vCPUs (Intel Xeon).", "r²SCAN relaxation, 8 runs (spin-polarised): from 33 s (12 atoms, 180 k-points, 4 steps) to 3.5 min (24 atoms, 90 k-points, 8 steps) on 16 vCPUs, summing to 11 min.", "r²SCAN single point, 20 runs (spin-polarised): from 15 s (12 atoms, 256 k-points, light settings) to 1.7 min (12 atoms, 480 k-points) on 16 vCPUs (Intel Xeon), summing to 15 min.", "r²SCAN single point with band energies (24 atoms, 240 k-points, bands at 166 k-points, spin-polarised): 3.8 min on 16 vCPUs (Intel Xeon).", "Together these used 8.0 vCPU-hours."]}}